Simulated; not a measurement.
{"material": "amorphous Al₆₆Si₂₈Hf₆ oxynitride with 26% N", "family": "amorphous high-κ oxides", "design": {"base": "Al", "second": "Hf", "second_percent": 6, "third": "Si", "third_percent": 28, "fourth": null, "fourth_percent": 0, "nitrogen": 26}, "nominal_atomic_percent": {"Al": 26.64, "Hf": 2.42, "N": 15.51, "O": 44.14, "Si": 11.3}, "method": "One cell of this glass, which learned potentials quenched from the melt and DFT then relaxed. One cell's values scatter about the glass's. Springs kept the hot anions from pairing. So fast a quench leaves more disorder than a real glass has, and the composition may really crystallise or unmix. VASP then calculated the cells in r²SCAN+rVV10 at one k-point, without spin. A cell counts as relaxed if no force is over 0.15 eV/Å. A learned potential proposes how the ions follow a strain or a field, and directions in which it slides are pinned. That can leave one cell's modulus a fifth too high. The moduli are Voigt's averages, an upper bound. Neighbours are counted within 1.32 times the cation's usual distance to its three nearest anions, and their means are over the cations. The mean bond length averages each kind of bond's median. The formation energy is from the elements' crystals and molecules, whose runs had their own cutoff and k-meshes, with no correction. The electrons' responses are plain r²SCAN's. The spectrum is of independent electrons on a finer mesh, with the empty bands raised by HSE06's shift. Tauc's line is fitted where α is 30,000 to 200,000 per cm, and no gap is given where it ends well below the cells' lowest transitions. The index is at 633 nm, from ε∞ in a finite field, with that spectrum's dispersion.", "check_against_measurements": {"summary": "Against measurements on dense films and bulk glasses of oxides and oxynitrides, this method's mean error, and its root-mean-square error in a change, were: density 1% low and 5% (45 cases); Young's modulus 18% low and 21% (29 cases); index 1% high and 3% (34 cases); dielectric constant κ 3% low and 37% (76 cases); Tauc gap 13% low and 23% (31 cases, and 1 with no value). Over amorphous materials of all sorts, they were 1% high and 2% for 50 bond lengths, and 1% high and 13% for 53 coordination numbers. No formation energy or thermal conductivity was compared.", "properties": {"density": {"bar": "met", "least_change_taken_as_resolved": "12%"}, "Young's modulus": {"bar": "missed, with an error in a change of 21% (23% among films), against a bar of 11% and 64% for predicting no change", "least_change_taken_as_resolved": "26%"}, "refractive index": {"bar": "missed, with an error in a change of 4.1% among films, against a bar of 3.5% and 19% for predicting no change", "least_change_taken_as_resolved": "7%"}, "dielectric constant κ": {"bar": "missed, with an error in a change of 37% (45% among films), against a bar of 15% and 90% for predicting no change", "least_change_taken_as_resolved": "57%"}, "Tauc gap": {"bar": "missed, with an error in a change of 23%, against a bar of 9% and 39% for predicting no change", "least_change_taken_as_resolved": "26%"}, "mean bond length": {"bar": "missed, with an error in a change of 2.7% among films, against a bar of 2% and 22% for predicting no change", "least_change_taken_as_resolved": "4%"}, "mean coordination number": {"bar": "missed, with an error in a change of 13% (15% among films), against a bar of 10% and 69% for predicting no change", "least_change_taken_as_resolved": "17%"}}}, "atoms_in_the_cell": {"Al": 25, "Hf": 3, "N": 15, "O": 43, "Si": 11}, "density_g_per_cm3": 3.697, "youngs_modulus_gpa": 153.08, "mean_coordination": 4.462, "mean_bond_length_angstrom": 1.83, "formation_energy_ev_per_atom": -2.633, "static_dielectric_constant": 9.114, "refractive_index": 1.806, "tauc_gap_ev": 4.969, "bulk_modulus_gpa": 122.211, "shear_modulus_gpa": 59.276, "electronic_dielectric_constant": 3.193, "hse06_gap_between_levels_at_gamma_ev": 4.727, "failures": [], "structure_from_the_learned_potential": {"cubic_cell_side_angstrom": 10.284, "positions_angstrom": {"Al": [[5.218, 8.406, 3.077], [3.174, 1.972, 4.4], [4.111, 7.348, 5.636], [4.9, 3.929, 2.123], [9.006, 6.069, 0.205], [8.042, 0.744, 7.765], [9.745, 9.291, 5.358], [1.122, 4.85, 8.527], [3.67, 10.181, 7.863], [9.025, 3.57, 7.01], [5.18, 9.879, 5.363], [8.749, 2.87, 2.669], [5.969, 3.43, 4.31], [5.746, 1.339, 2.525], [9.183, 5.158, 4.685], [8.292, 8.566, 2.286], [0.115, 2.992, 10.154], [7.528, 7.819, 4.989], [4.69, 2.407, 6.84], [5.979, 0.275, 9.345], [7.459, 5.832, 2.579], [3.209, 6.761, 0.974], [8.666, 0.955, 0.316], [4.931, 7.662, 8.203], [2.1, 4.35, 1.815]], "Hf": [[7.168, 3.4, 10.12], [6.506, 5.183, 7.349], [1.265, 0.788, 1.639]], "N": [[0.442, 3.256, 7.876], [0.191, 0.913, 10.077], [8.832, 2.73, 0.875], [9.362, 7.195, 1.608], [9.422, 0.755, 5.087], [4.526, 2.631, 3.379], [6.764, 6.987, 8.272], [4.28, 8.862, 6.731], [4.561, 9.24, 9.284], [7.408, 1.439, 9.344], [7.291, 2.154, 3.768], [3.788, 4.905, 1.084], [1.819, 6.249, 2.331], [1.123, 9.027, 2.419], [2.118, 0.967, 7.911]], "O": [[9.732, 3.417, 5.243], [3.52, 8.56, 4.051], [0.471, 5.92, 4.718], [1.281, 9.015, 8.602], [5.506, 0.25, 0.948], [3.15, 6.137, 4.842], [8.804, 4.56, 3.018], [3.179, 3.254, 6.86], [4.775, 6.257, 6.927], [2.132, 4.046, 3.564], [9.7, 0.164, 7.629], [0.022, 4.904, 9.991], [6.026, 4.826, 3.159], [1.162, 9.031, 5.163], [6.711, 7.651, 2.339], [5.495, 10.119, 3.498], [5.897, 2.754, 1.257], [1.588, 2.064, 5.452], [2.91, 0.251, 0.763], [0.077, 2.065, 3.076], [5.753, 3.597, 6.051], [8.316, 10.102, 1.526], [6.876, 0.11, 5.814], [8.279, 5.038, 6.277], [7.51, 5.334, 0.755], [2.37, 0.627, 3.52], [7.377, 9.474, 8.419], [1.164, 6.46, 7.93], [9.332, 7.48, 9.074], [5.76, 7.948, 4.818], [4.244, 1.158, 5.611], [8.623, 8.79, 4.028], [4.006, 6.606, 9.536], [8.606, 8.176, 6.472], [1.446, 7.364, 0.201], [8.002, 4.119, 8.452], [2.656, 4.359, 9.097], [1.489, 2.92, 1.02], [4.131, 8.221, 1.539], [7.889, 6.329, 4.266], [4.99, 1.213, 8.099], [5.392, 4.294, 9.005], [7.936, 2.143, 6.637]], "Si": [[0.716, 7.49, 1.809], [4.024, 4.944, 9.626], [2.058, 9.279, 3.849], [0.761, 7.577, 8.968], [0.118, 2.031, 4.713], [7.824, 1.282, 5.157], [1.825, 2.434, 7.146], [1.887, 5.632, 4.036], [4.193, 9.597, 0.585], [0.728, 0.27, 8.577], [8.014, 8.015, 8.048]]}}, "structure_relaxed_by_dft": {"cubic_cell_side_angstrom": 10.278, "positions_angstrom": {"Al": [[5.216, 8.411, 3.074], [3.167, 1.981, 4.396], [4.106, 7.353, 5.629], [4.893, 3.924, 2.115], [8.99, 6.061, 0.198], [8.017, 0.728, 7.738], [9.739, 9.288, 5.361], [1.117, 4.847, 8.518], [3.673, 10.174, 7.862], [9.018, 3.576, 7.006], [5.179, 9.872, 5.367], [8.743, 2.865, 2.657], [5.96, 3.428, 4.301], [5.737, 1.338, 2.527], [9.17, 5.153, 4.678], [8.291, 8.554, 2.289], [0.119, 2.981, 10.145], [7.522, 7.811, 4.995], [4.69, 2.402, 6.834], [5.977, 0.277, 9.343], [7.447, 5.828, 2.577], [3.201, 6.761, 0.965], [8.66, 0.948, 0.306], [4.934, 7.659, 8.194], [2.102, 4.346, 1.818]], "Hf": [[7.16, 3.396, 10.107], [6.494, 5.176, 7.341], [1.253, 0.79, 1.64]], "N": [[0.442, 3.247, 7.871], [0.195, 0.917, 10.064], [8.83, 2.724, 0.864], [9.354, 7.183, 1.606], [9.421, 0.76, 5.077], [4.522, 2.627, 3.368], [6.76, 6.972, 8.289], [4.279, 8.86, 6.73], [4.561, 9.237, 9.283], [7.408, 1.439, 9.326], [7.283, 2.148, 3.756], [3.784, 4.907, 1.077], [1.822, 6.238, 2.337], [1.128, 9.016, 2.414], [2.121, 0.968, 7.91]], "O": [[9.724, 3.424, 5.238], [3.524, 8.556, 4.051], [0.465, 5.914, 4.715], [1.286, 9.009, 8.606], [5.507, 0.252, 0.962], [3.152, 6.13, 4.843], [8.785, 4.551, 3.015], [3.182, 3.258, 6.842], [4.787, 6.256, 6.912], [2.132, 4.033, 3.568], [9.685, 0.151, 7.624], [0.011, 4.899, 9.975], [6.014, 4.826, 3.157], [1.164, 9.019, 5.167], [6.705, 7.648, 2.338], [5.497, 10.122, 3.511], [5.895, 2.754, 1.253], [1.588, 2.064, 5.451], [2.906, 0.266, 0.77], [0.082, 2.072, 3.069], [5.755, 3.586, 6.04], [8.339, 10.088, 1.526], [6.88, 0.123, 5.845], [8.275, 5.05, 6.276], [7.494, 5.329, 0.76], [2.364, 0.628, 3.521], [7.371, 9.459, 8.438], [1.175, 6.454, 7.913], [9.335, 7.474, 9.07], [5.76, 7.959, 4.819], [4.241, 1.157, 5.605], [8.611, 8.792, 4.033], [4.005, 6.605, 9.526], [8.593, 8.171, 6.476], [1.451, 7.338, 0.2], [8.001, 4.115, 8.445], [2.65, 4.355, 9.086], [1.493, 2.923, 1.019], [4.123, 8.221, 1.543], [7.883, 6.328, 4.261], [4.986, 1.219, 8.1], [5.387, 4.289, 8.995], [7.944, 2.149, 6.628]], "Si": [[0.714, 7.477, 1.816], [4.018, 4.942, 9.618], [2.056, 9.275, 3.845], [0.771, 7.567, 8.96], [0.121, 2.04, 4.707], [7.826, 1.286, 5.147], [1.829, 2.435, 7.144], [1.886, 5.624, 4.039], [4.189, 9.598, 0.587], [0.727, 0.271, 8.567], [8.006, 8.003, 8.055]]}}, "run_times": ["melt and quench on the learned potential PET-MAD-S 1.6 (with VASP's single points, to correct its pressure), 6 runs (97 to 104 atoms): 6,421 to 7,418 s each on 4 vCPUs (AMD EPYC).", "r²SCAN+rVV10 relaxation in VASP, 6 runs (97 to 104 atoms): 212 to 471 s each on 16 vCPUs (AMD EPYC, Intel Xeon).", "r²SCAN response to a field in VASP, 4 runs (97 to 104 atoms): 531 to 1,048 s each on 16 vCPUs (AMD EPYC, Intel Xeon).", "r²SCAN+rVV10 force constants in VASP, 4 runs (97 to 104 atoms): 484 to 602 s each on 16 vCPUs (AMD EPYC, Intel Xeon).", "r²SCAN+rVV10 elastic constants in VASP, 6 runs (97 to 104 atoms): 597 to 1,151 s each on 16 vCPUs (AMD EPYC, Intel Xeon).", "HSE06 levels in VASP, 4 runs (97 to 104 atoms): 76 to 159 s each on 16 vCPUs (AMD EPYC, Intel Xeon).", "r²SCAN optical spectrum in VASP, 4 runs (97 to 104 atoms): 345 to 779 s each on 16 vCPUs (AMD EPYC, Intel Xeon).", "r²SCAN response to a field in VASP (again, by damped steps, as the Born charges had missed their sum rule) (99 atoms): 1,623 s on 16 vCPUs (AMD EPYC)."]}